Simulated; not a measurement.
{"formula": "LaCoNiSi2", "space_group": "I-4m2", "property": "plasma frequency and Fermi velocity", "method": {"name": "r²SCAN", "program": "The DFT code and BoltzTraP2 26.3.1", "known_error": "In our tests on 28 metals, its plasma frequencies missed the measured ones by 13% in the median and were mostly too high, most of all in the magnets Fe and FeSn, at 1.7 and 2.6 times the measured."}, "notes": ["BoltzTraP2 interpolated the bands from 264 irreducible k-points. The sums over the Fermi surface are at 300 K, without spin–orbit coupling. The plasma frequency is Drude's, unscreened. All electrons are taken to have one mean free path λ, which isn't calculated. Correlations that make electrons heavier are left out.", "These are the figures of the magnetic order that is given, and can change much with that order.", "The remaining notes are on the crystal's structure and ground state.", "r²SCAN can give a metal moments that are too large, or that the real one lacks, and can choose the wrong order."], "values": {"plasma_frequency_eV": 4.53, "rms_fermi_velocity_1e5_m_per_s": 5.34, "resistivity_times_mean_free_path_1e-16_ohm_m2": 13.6, "lowest_plasma_frequency_eV": 4.05, "highest_plasma_frequency_eV": 5.36, "resistivity_times_mean_free_path_along_best_axis_1e-16_ohm_m2": 9.87, "resistivity_times_mean_free_path_along_worst_axis_1e-16_ohm_m2": 16.7, "spin_polarisation_of_current_percent": 32}, "structure": {"cell": {"a": 4.078, "c": 9.798}, "sites": [["La", "2a", 0, 0, 0], ["Co", "2c", 0, 0.5, 0.25], ["Ni", "2d", 0, 0.5, 0.75], ["Si", "4e", 0, 0, 0.3646]], "relaxed_in": "r²SCAN", "starting_structure": "a calculated one from the Alexandria database"}, "ground_state": {"method": "r²SCAN", "program": "dft", "energy_above_hull_meV_per_atom": 0, "magnetic_order": "ferromagnetic"}, "notes_on_the_results": {"notes": ["The plasma frequency is 4.05 eV in the ab plane and 5.36 along c, with a root mean square of 4.53.", "The resistivity times λ is 16.7 × 10⁻¹⁶ Ω m² in the ab plane and 9.87 along c, with a harmonic mean of 13.6.", "The mean plasma frequency is 3.68 eV for the majority spin and 2.65 eV for the minority spin, which add in squares. In these sums the two spins have 0.23 and 0.22 states per eV and atom, with root-mean-square velocities of 6.03 and 4.48 × 10⁵ m/s. With one relaxation time, the current's spin polarisation is 32%, in favour of the majority spin."]}, "run_times": {"this_property": ["r²SCAN single point with band energies (5 atoms, 1,152 k-points, bands at 89 k-points, spin-polarised): 35 s on 4 vCPUs (AMD EPYC).", "r²SCAN single point with band energies, 2 runs (5 atoms, 1,152 k-points, spin-polarised): 17 s (bands at 264 k-points) and 24 s (bands at 320 k-points) on 16 vCPUs (AMD EPYC).", "BoltzTraP2, band interpolation and Boltzmann transport, 2 runs (5 atoms): 19 s (9 bands, 89 irreducible k-points) and 20 s (7 bands, 264 irreducible k-points) on 4 vCPUs (AMD EPYC).", "Together these used 16 vCPU-minutes."]}}